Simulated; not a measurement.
{"formula": "Fe2V(PO4)3", "space_group": "C2/c", "property": "lattice thermal conductivity", "of": {"temperature_K": 600}, "method": {"name": "the phonons' Boltzmann equation with three-phonon, four-phonon and isotope scattering but none by spins, and wave-like tunnelling between branches, on forces from r²SCAN+U", "program": "The DFT code, phono3py 4.13 and FourPhonon 1.3, with our own scripts for the force constants", "known_error": "In our tests near 300 K, some in PBEsol, crystals that were too anharmonic for this method or had imaginary modes came out at 0.3 to 4 times the measured value."}, "notes": ["The crystal is taken as perfectly ordered, and any mixing of its elements on one kind of site, as in a solid solution, would usually lower the conductivity, and greatly if their masses differ widely.", "The forces are those of the antiferromagnetic state that was calculated, at 0 K. Heat that the spins carry is left out, and so is their scattering of phonons. That scattering would lower the lattice's part, above all where the spins are disordered. In our test at 300 K, MnF₂, MnO and MnTe, and NiO and Fe₂O₃ with a U, came out at 0.7 to 1.4 times their measured conductivities, but Cr₂O₃ at 3.4 times.", "An element's sites are numbered in the order in which the structure lists them.", "Wavevectors q are in the reciprocal axes of the conventional cell.", "The remaining notes are on the crystal's structure and ground state.", "The crystal's structure is within 0.1 Å of space group R-3c.", "In our tests on oxides, the gap in r²SCAN with a U missed measured ones by 0.5 eV on average, and was about as often too wide as too narrow.", "r²SCAN+U can choose the wrong magnetic order, or give one to a crystal that really has none.", "With a U, an order of the d orbitals can distort a crystal far more than it really does."], "caution": "Some of these results are doubtful; see the notes after them.", "values": {"conductivity_W_per_m_K": null}, "structure": {"cell": {"a": 14.229, "b": 8.574, "c": 8.395, "beta": 123.54}, "sites": [["Fe", "8f", 0.1046, 0.25, 0.1485], ["V", "4c", 0.25, 0.25, 0], ["P", "4e", 0, 0.548, 0.25], ["P", "8f", 0.1499, 0.1002, 0.5477], ["O", "8f", 0.0343, 0.1405, 0.5032], ["O", "8f", 0.0553, 0.4491, 0.1752], ["O", "8f", 0.0955, 0.3438, 0.9043], ["O", "8f", 0.165, 0.1576, 0.393], ["O", "8f", 0.1747, 0.079, 0.0621], ["O", "8f", 0.2341, 0.1702, 0.7491]], "relaxed_in": "r²SCAN+U (U = 2.5 eV on Fe and 1 eV on V)", "starting_structure": "a calculated one from the Materials Project"}, "ground_state": {"method": "r²SCAN+U", "program": "dft", "energy_above_hull_meV_per_atom": 37, "magnetic_order": "antiferromagnetic", "kind_of_order_is_decided_in_this_method": false}, "notes_on_the_results": {"notes": ["The conductivity isn't settled, since at 600 K the calculated widths of its phonons are on average 8.2% of their frequencies, and we trust this perturbation theory only up to 8%. Without four-phonon scattering, whose calculated rates are unsure once they are so high, the mean width would be 5.1%. The fitted force constants give no imaginary phonon.", "The solution itself came to 1.68 W/(m K), as a mean over directions. That and the figures below may be far off, and count as no values. In our tests, crystals that were too anharmonic mostly came out at 0.4 to 0.9 times their measured conductivities, but CuI at 4 times. The force constants were fitted to the forces in 70 randomly displaced supercells, with Born charges found by perturbation theory with PBEsol+U, on the crystal as relaxed in that, with a U of 3.5 eV on Fe and 2.4 eV on V.", "By direction, the solution came to 1.62 W/(m K) along a, 1.65 along b and 1.59 along c, and its principal values are 1.54, 1.65 and 1.84. The lowest lies 25° from c.", "The heat capacity is 3.02 MJ/(m³ K). In displacements as large as classical thermal motion's, the cubic forces are 19% of the harmonic ones. The strongest bonds set that figure, which says little of a loosely held atom. Over all the modes, most of which carry little heat, the phonons' widths are on average 8.2% of their frequencies, and would be 5.1% without four-phonon scattering. Four-phonon collisions make 31% of the scattering of those that carry the heat.", "Half of the heat is carried by phonons below 119 cm⁻¹, and nine tenths below 873, in a spectrum that reaches 1267 and whose widest gap runs from 666 to 855. Half is carried by free paths of over 1.3 nm, in modes that hold 2.4% of the heat capacity. Half is carried by phonons that are faster than 2.5 km/s, and half by those that live longer than 0.60 ps. These medians follow whichever modes still carry the heat, so more scattering can raise them.", "By frequency, in steps of 200 cm⁻¹ from zero, the shares of the heat are 71, 14, 4, 0, 4 and 4%, with 2% above 1200. By branch, counted from the lowest at each wavevector, the first 6 carry 15, 18, 4, 3, 1 and 2%, and the other 102 together 58%.", "These are the 8 modes with the largest shares of the heat on this mesh of 150 wavevectors, each with its number of equivalent wavevectors, its frequency, speed and lifetime, and their joint share: branch 2 at q = (0, 0, 1/5), ×2, 40 cm⁻¹, 4.2 km/s, 5.9 ps, 3.9%; branch 1 at q = (1/3, 0, 0), ×2, 33 cm⁻¹, 3.8 km/s, 5.3 ps, 2.9%; branch 3 at q = (1/3, 0, −1/5), ×2, 68 cm⁻¹, 7.2 km/s, 1.5 ps, 2.8%; branch 2 at q = (0, 1/5, 1/5), ×4, 45 cm⁻¹, 3.2 km/s, 3.8 ps, 2.5%; branch 2 at q = (1/3, 1/5, 0), ×4, 46 cm⁻¹, 3.9 km/s, 2.2 ps, 2.1%; branch 2 at q = (1/3, 1/5, −1/5), ×4, 48 cm⁻¹, 3.9 km/s, 2.0 ps, 1.9%; branch 1 at q = (1/3, 1/5, −1/5), ×4, 42 cm⁻¹, 3.1 km/s, 3.0 ps, 1.8%; branch 1 at q = (0, 0, 1/5), ×2, 38 cm⁻¹, 3.6 km/s, 3.3 ps, 1.7%. The modes nearest Γ also stand for the longer waves that the mesh misses, so their shares, and those of the lowest frequencies, depend on the mesh. The four-phonon rates are sampled at random, so the lifetime and share of a mode that is scattered mostly that way can be far off.", "It would be 32% higher without four-phonon scattering, the same with one isotope of each element, and the same by relaxation times, which treat every collision as resisting the flow. Tunnelling between modes gives 61% of it, or 1.0 W/(m K), which is left out of the shares of the heat above. Our own correction for the longest sound waves, which phono3py's mesh samples poorly, gives 5% of the conductivity. In grains of 100 nm, whose walls scatter every phonon, it is 1.64 W/(m K), or 98% as much. That includes 1.0 W/(m K) of tunnelling, which was calculated again with the walls' scattering added to the modes' widths. Of the heat in those grains, tunnelling aside, half is carried below 127 cm⁻¹ and nine tenths below 896, and the lowest three branches carry 34%. With tunnelling, the conductivity within such a grain is 1.59 W/(m K) along a, 1.63 along b and 1.55 along c. Tunnelling isn't calculated again for the mean values without four-phonon scattering and with one isotope of each element, but is held at 1.0 W/(m K).", "By the fitted force constants, the lowest optical mode at Γ is 77 cm⁻¹, with 84% of its kinetic energy on O (43% on O1 and 33% on O4); and the lowest mode of the waves that double the cell, at q = (1/2, 1/2, 0), is 56 cm⁻¹, with 65% of its kinetic energy on O (26% on O4 and 14% on O1) and 20% on Fe. A mode can be low because its atoms are heavy, so these shares needn't show which atom is held most loosely.", "At 600 K its phonons are strongly damped. Heat then also shifts their frequencies, which is left out, and can change the value by a third or more.", "A separate calculation of its harmonic spectrum, by frozen waves, found no imaginary mode at its own wavevectors.", "The remaining notes are on the crystal's structure and ground state.", "The crystal's relaxation began in space group R-3c with 36 atoms in the primitive cell, and didn't keep that symmetry.", "The magnetic order is undecided, since the lowest states are too close to rank with confidence.", "The gap depends on the order: in r²SCAN+U and on the same k-points, another state, with a net moment of 2.0 μB per formula unit, has a gap that is 0.17 eV narrower."]}, "run_times": {"this_property": ["Drawing of randomly displaced supercells: 4 s on 4 vCPUs (AMD EPYC).", "r²SCAN+U single point, 74 runs (spin-polarised): from 55 s (108 atoms, 4 k-points) to 17 min (180 atoms, 6 k-points) on 16 vCPUs, summing to 5.2 h.", "PBEsol+U single point, 2 runs (36 atoms, 24 k-points, spin-polarised): 11 to 16 s each on 16 vCPUs.", "PBEsol+U search for the lowest filling of the orbitals (36 atoms, 6 k-points, spin-polarised, light settings): 1.9 min on 4 vCPUs (AMD EPYC).", "PBEsol+U relaxation, 2 runs (36 atoms, spin-polarised): 35 s (24 k-points, 9 steps) and 46 s (105 k-points, 2 steps) on 16 vCPUs (AMD EPYC).", "PBEsol+U single point with band energies, 2 runs (36 atoms, 105 k-points, spin-polarised): 52 s (bands at 48 k-points) and 82 s (bands at 123 k-points) on 16 vCPUs.", "PBEsol+U DFPT permittivity and Born charges with their ground state (36 atoms, 48 k-points, further k-points of its own for the field's response, spin-polarised): 10 min on 16 vCPUs (AMD EPYC).", "phono3py and FourPhonon, phonon Boltzmann transport with three-phonon scattering and randomly sampled four-phonon processes, after a fit of force constants to given forces (36 atoms, 150 three-phonon q-points): 11 min on 16 vCPUs (Intel Xeon).", "Together these used 89 vCPU-hours."]}}